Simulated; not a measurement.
{"film": "amorphous InGaZnO₄ of low density (5.53 g/cm³)", "defect": "one added H", "method": "Plane-wave PAW DFT in VASP 6.6.1, with the potentials In_d, Ga_d_GW, Zn, O and H, at 450 eV, in a periodic amorphous cell of about 72 metal atoms, made self-consistent at the one k-point (¼, ¼, ¼). Each run begins with a rough one in PBEsol, which in a charged cell gives a BRMIX warning, as it starts from neutral atoms. Every run is a single point at a structure that r²SCAN relaxed in our DFT code, in a cell that a learned potential had quenched. A defect's structure is a minimum from a search about one site. It needn't be the lowest there, nor its charge the stable one. The cell has one defect for about 100 O, and a uniform background cancels any charge. Its O are matched to the perfect film's by the least movement, which also names any vacant site, and a distance from the defect is from the nearest of that site and its H. r²SCAN and LAK are meta-GGAs, and HSE06 is a screened hybrid. A shift is a core electron's binding energy, as XPS sees it, less its element's mean in the perfect cell. An initial-state shift has no hole, and is that of the depth of r²SCAN's 1s level, for the metals too. A shift with the hole comes from the cost in total energy of taking an electron from one atom's O 1s, In 3d, Ga 2p or Zn 2p shell and out of the cell, while the valence electrons relax, without spin, and the atoms and the other core electrons are held. That cost less the 1s level's depth is set against its mean over eight O, or two atoms of that metal, drawn at random from the perfect cell, and the difference is added to the initial-state shift. A defect's cell is aligned with the perfect one on the levels of the half of the atoms that lie furthest from the defect. The atoms described are any hydroxyl's O, the nearest metal to any H on metal and, where electrons are trapped, the nearby metal or pair of metals whose spheres gain most s electrons in r²SCAN. Beside an H, those must also match the metals that hold the electrons in our DFT code. If that leaves no O or no metal, the most changed one is added, which is that within 4 Å whose 1s level the defect moves most, up or down. In, Ga and Zn count as bonded to O within 2.65, 2.35 and 2.5 Å, and to H within 2.45, 2.2 and 2.25, and H to O within 1.3.", "film's_making": "The film is modelled by 8 cubic, periodic and stoichiometric cells of 168 atoms, with no surface and no hydrogen of their own. A learned potential cooled each from a melt, at 10 K/ps from 1,900 to 700 K, in a swollen box that it then released, which left it less dense, with wider voids. r²SCAN relaxed the cells to zero pressure, though a cube keeps a shear stress of about 1 GPa, and aged them: it put a vacancy (neutral, and +2) or a proton at each O, or a hydride beside each metal atom, relaxed, undid that and relaxed again, and kept any form that was over 0.04 eV lower with no O–O or metal–metal bond. A wider search can still find lower ones. A sputtered or ALD film isn't made so, and its structure may differ.", "known_errors": "An initial-state shift can have the wrong sign beside a defect: in our first 450 or so defects, r²SCAN's hole added 0.4 to 1.0 eV at a hydroxyl, and took 0.3 to 1.0 eV from a metal with trapped electrons, 0.2 ± 0.1 from a hydride's metal and 0.1 ± 0.2 from an O beside a vacancy. Beside a charged defect that was alone, with no free carriers, the shifts would be roughly 0.2 eV higher for each positive charge and lower for each negative one, which can be 100% of them, and that isn't added. The few drawn atoms leave the zero of the shifts with a hole unsure by about 0.04 eV, or 8% of a shift of 0.5 eV. In five defects' cells, a cutoff of 600 eV or four k-points moved r²SCAN's shifts by at most 0.01 eV, or 2% of their mean size. Between gases, such shifts were within about 5% of those of PySCF with all electrons, though each metal had only two or three gases. No larger cell was tried, and no second code has repeated a film.", "lab_check": "Against hydroxyls' measured O 1s shifts in eight crystalline hydroxides and oxyhydroxides, r²SCAN's were 14% (0.16 eV) off on average, mostly too small, which passes our bar of 25%. LAK's and HSE06's were 12% off. In amorphous InGaZnO₄, ZnGa₂O₄ and ZnAl₂O₄, seven separations of O 1s from a metal's line, less the same in that metal's own oxide, were 92% (0.23 eV) off in r²SCAN, which misses that bar, though the sources themselves scatter by 0.1 to 0.3 eV. The shifts of metal–metal bonds in GaSe and InSe had the right sign and were 33% too small, but are too few for a test. No shift at a vacancy or a hydride was checked.", "series": "XPS shifts: added H atoms in amorphous InGaZnO₄ of low density (5.53 g/cm³)", "cell": {"name": "cell 3, site 116", "atoms_with_no_defect": "In24 Ga24 Zn24 O96", "side_Å": 13.13, "film's_density_g/cm³": 5.53}, "charge": "−1", "hydrogen_is": "a hydroxyl", "atoms_within_4_Å_of_the_defect_or_described_below,_by_their_numbers_in_this_cell,_xyz_in_Å": "H 168: 0.00 0.00 0.00; O 132: 0.44 -0.79 0.33; O 154: -2.16 -0.01 1.12; Zn 49: -1.00 -1.52 1.68; Zn 50: 0.69 -2.24 -0.97; Zn 54: 2.62 -0.58 0.55; O 156: -0.09 0.51 -2.95; O 116: 2.57 1.20 1.32; O 114: 2.48 -1.31 -1.44; Zn 62: -1.58 -1.02 -2.54; O 93: -0.62 -2.58 -2.29; O 137: 0.01 -1.24 3.37; Zn 59: 1.83 -0.44 -3.09; O 100: 2.46 -2.19 1.66; Zn 56: -2.50 1.41 2.35; In 0: -3.77 -0.25 -0.09; In 2: -1.73 -3.91 0.93", "about_this_form": ["In r²SCAN this form's highest filled level lies over the conduction edge or within 0.3 eV of it, so in a larger cell the band may take its electrons.", "Its H is bonded as at charge +1, and metals nearby trap the two further electrons. Except in Ga-rich films with no In, such forms nearly always lie over their site's form at +1 in HSE06, even with the Fermi level at the conduction edge.", "The film doesn't go back once this defect is undone, so its changes include a lasting rearrangement."], "atoms": [{"line": "O 1s of atom 132", "is": "a hydroxyl's O", "neighbours_(and_how_many_O_each_metal_has)": "Zn at 1.96 Å (4 O), Zn at 2.10 Å (4 O), Zn at 2.20 Å (5 O); H at 0.966 Å", "from_the_defect_Å": 0.97, "in_the_perfect_film": "Ga at 1.94 Å (4 O), Zn at 1.95 Å (4 O), Zn at 2.13 Å (4 O), In at 2.17 Å (5 O)", "moved_from_there_Å": 2.21, "initial-state_shift_in_r²SCAN_eV": 0.2, "of_which_the_change_from_the_perfect_film_eV": 0.2, "shift_with_the_hole_eV": {"r²SCAN": 0.83, "LAK": 0.88, "HSE06": 0.78}}, {"line": "In 3d of atom 2", "is": "a metal with a share of the trapped electrons", "neighbours": "O at 2.11, 2.13 and 2.41 Å; nearest metal Zn at 2.61 Å", "from_the_defect_Å": 4.38, "in_the_perfect_film": "O at 2.07, 2.07, 2.16, 2.17 and 2.22 Å; nearest metal Zn at 2.96 Å", "moved_from_there_Å": 0.36, "s_electrons_gained_in_r²SCAN": 0.23, "initial-state_shift_in_r²SCAN_eV": -0.19, "of_which_the_change_from_the_perfect_film_eV": 0.07, "shift_with_the_hole_eV": {"r²SCAN": -0.78, "LAK": -0.8, "HSE06": -0.87}}], "other_atoms_within_4_Å": {"columns": "the atom (and its neighbours), its distance from the defect in Å, its initial-state shift in r²SCAN, and the change in that from the perfect film, in eV", "rows": ["O 154 (InZn2) 2.43 -0.42 -0.28", "Zn 49 (4 O) 2.48 -0.15 0.17", "Zn 50 (4 O) 2.54 -0.18 -0.17", "Zn 54 (5 O, was 4 O) 2.74 -0.68 -0.30", "O 156 (InGaZn2) 2.99 0.40 0.00", "O 116 (GaZn2) 3.13 -0.53 -0.07", "O 114 (GaZn3) 3.15 0.23 -0.26", "Zn 62 (4 O) 3.16 0.26 0.02", "O 93 (InZn2) 3.51 -0.43 -0.12", "O 137 (InZn3) 3.59 -0.18 -0.17", "Zn 59 (4 O) 3.62 0.32 0.06", "O 100 (GaZn2) 3.69 -0.42 0.04", "Zn 56 (4 O) 3.71 -0.28 -0.23", "In 0 (4 O) 3.78 0.14 -0.06"]}, "initial-state_shifts_in_r²SCAN_of_the_cell's_95_O_other_than_a_hydroxyl's": {"mean_change_from_the_perfect_film_of_the_7_within_4_Å_eV": -0.12, "greatest_eV": {"here": 0.82, "at_the_same_sites_in_the_perfect_film": 0.8}, "number_over_+0.8_eV": {"here": 1, "at_the_same_sites_in_the_perfect_film": 1}}, "rough_addition_to_the_shifts_beside_the_defect_if_it_were_alone,_with_no_background_or_free_carriers,_as_a_point_charge_in_the_film's_calculated_static_permittivity_eV": -0.23, "mean_seconds_for_one_hole_on_16_vCPUs,_with_the_last_two_starting_from_r²SCAN's_orbitals": {"the start in PBEsol": 282, "r²SCAN": 471, "LAK": 538, "HSE06": 2878}, "run_times": ["r²SCAN ground state, with core levels and field gradients, in VASP, 2 runs (168 to 169 atoms): 877 to 896 s each on 16 vCPUs (AMD EPYC).", "single points with a core hole in r²SCAN, then LAK, then HSE06, in VASP, 2 runs (169 atoms): 4,089 to 4,250 s each on 16 vCPUs (AMD EPYC).", "LAK ground state, with core levels and field gradients, in VASP (169 atoms): 900 s on 16 vCPUs (AMD EPYC).", "HSE06 ground state, with core levels and field gradients, in VASP (169 atoms): 3,600 s on 16 vCPUs (AMD EPYC)."]}